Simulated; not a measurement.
{"formula": "Ba2Pd4Sn3As", "space_group": "P-4m2", "property": "electric field gradients and quadrupole couplings", "method": {"name": "r²SCAN", "program": "dft", "known_error": "In our tests on 74 crystals, 83 quadrupole couplings of various elements lay typically 10% from the measured ones, and within 25% four times in five, though small ones can be far off."}, "notes": ["The gradients are for atoms at rest. Vzz is the tensor's principal value of largest size. A coupling is the size of eQVzz/h, for the isotope's tabulated quadrupole moment Q (Stone, IAEA, INDC(NDS)-0833, 2021). A site's number counts its element's sites in the structure's order.", "Spin–orbit coupling is left out, which can move the gradients at and beside Sn. In our tests it moved some heavy elements' by next to nothing, and Bi's in Bi₂Se₃ by over half."], "caution": "Some of these results are doubtful; see the notes after them.", "structure": {"cell": {"a": 4.775, "c": 10.471}, "sites": [["Ba", "2g", 0, 0.5, 0.2564], ["Pd", "1a", 0, 0, 0], ["Pd", "1b", 0.5, 0.5, 0], ["Pd", "2g", 0, 0.5, 0.6184], ["Sn", "1c", 0.5, 0.5, 0.5], ["Sn", "2g", 0, 0.5, 0.8827], ["As", "1d", 0, 0, 0.5]], "relaxed_in": "r²SCAN", "starting_structure": "a calculated one from the Alexandria database"}, "values": {"sites": {"Ba": {"Vzz_1e21_V_per_m2": 1.35, "asymmetry": 0.98, "isotope": "137Ba", "quadrupole_coupling_size_MHz": 7.68, "highest_NQR_line_MHz": 4.41}, "Pd1": {"Vzz_1e21_V_per_m2": null}, "Pd2": {"Vzz_1e21_V_per_m2": null}, "Pd3": {"Vzz_1e21_V_per_m2": null}, "Sn1": {"Vzz_1e21_V_per_m2": -19.3, "asymmetry": 0.0}, "Sn2": {"Vzz_1e21_V_per_m2": -1.33, "asymmetry": 0.64}, "As": {"Vzz_1e21_V_per_m2": -12.2, "asymmetry": 0.0, "Vzz_axis": "along c", "isotope": "75As", "quadrupole_coupling_size_MHz": 92.0, "highest_NQR_line_MHz": 46.0}}}, "ground_state": {"method": "r²SCAN", "program": "dft", "energy_above_hull_meV_per_atom": 48, "magnetic_order": "none"}, "notes_on_the_results": {"notes": ["In 10²¹ V/m², Vzz comes out as +5.96 (asymmetry 0.00) at Pd1, +5.7 (asymmetry 0.00) at Pd2 and +2.61 (asymmetry 0.18) at Pd3. That isn't given as a value, since it's what is left of large parts that cancel, on which our codes have disagreed.", "By Löwdin's projections, As's p orbital along the axis of Vzz holds 1.30 electrons, and the two across it 1.13 each on average. These counts move charge from anions to cations, so they compare only between sites with like neighbours, and to about 0.03 electron. In our tests an imbalance of under 0.2 electron followed the gradient poorly.", "At Ba, Sn1 and Sn2, a coarser mesh of k-points may change the gradient by up to a quarter, or by 0.04 × 10²¹ V/m² where it is small.", "Where the asymmetry is near 1, Vzz's sign and axis say little."]}, "run_times": {"this_property": ["r²SCAN single point with electric field gradients (10 atoms, 1,620 k-points): 34 s on 16 vCPUs (AMD EPYC).", "r²SCAN single point with electric field gradients (10 atoms, 768 k-points): 61 s on 4 vCPUs (AMD EPYC).", "r²SCAN single point (10 atoms, 384 k-points): 31 s on 4 vCPUs (AMD EPYC).", "Together these used 15 vCPU-minutes."]}}